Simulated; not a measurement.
{"formula": "Pb4FeSb3O13", "space_group": "R3m", "property": "band gap", "method": {"name": "HSE06, without phonons or spin–orbit coupling, but for the values that name the coupling", "program": "dft", "known_error": "In our tests on 44 magnetic insulators of 3d metals, HSE06 missed the measured gap, mostly an edge of absorption, by 0.7 eV on average, and was usually too wide."}, "notes": ["Whether the gap is direct is judged in the zone of the magnetic cell, which is twice as large as the crystal's primitive cell and folds its bands.", "That is with the moments along c, and is only an estimate, since a magnet's band edges may be other states in the two methods.", "The remaining notes are on the crystal's structure and ground state.", "r²SCAN+U can choose the wrong magnetic order, or give one to a crystal that really has none."], "caution": "The crystal's structure or ground state is in some doubt; see the notes after the results.", "values": {"band_gap_eV": 2.3, "gap_type": "indirect", "least_direct_gap_eV": 2.33, "band_gap_with_spin_orbit_eV": 2.18, "sizes_of_the_largest_moments_within_atomic_spheres_μB": {"Fe": 4.09}}, "structure": {"cell": {"a": 7.457, "c": 18.097}, "sites": [["Pb", "3a", 0, 0, 0], ["Pb", "9b", 0.1649, 0.8351, 0.8365], ["Fe", "3a", 0, 0, 0.5014], ["Sb", "9b", 0.1662, 0.8338, 0.3359], ["O", "3a", 0, 0, 0.1256], ["O", "9b", 0.132, 0.868, 0.4409], ["O", "9b", 0.132, 0.868, 0.6919], ["O", "9b", 0.1986, 0.8014, 0.2301], ["O", "9b", 0.2027, 0.7973, 0.981]], "relaxed_in": "r²SCAN+U (U = 2.5 eV on Fe)", "starting_structure": "a calculated one from the Alexandria database"}, "ground_state": {"method": "r²SCAN+U", "program": "dft", "energy_above_hull_meV_per_atom": 0, "band_gap_eV": 1.68, "band_gap_with_spin_orbit_eV": 1.55, "magnetic_order": "antiferromagnetic"}, "notes_on_the_results": {"notes": ["The gap with spin–orbit coupling is HSE06's, less the 0.12 eV that the coupling takes from the gap in r²SCAN+U on this structure.", "The remaining notes are on the crystal's structure and ground state.", "The ground state's band edges weren't searched for again with spin–orbit coupling, so its gap with that may be too wide."]}, "run_times": {"this_property": ["HSE06 single point with band energies (42 atoms, 18 k-points, bands at 7 k-points, spin-polarised): 2.3 min on 32 vCPUs (AMD EPYC)."]}}